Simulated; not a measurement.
{"formula": "Sc3FeGa5", "space_group": "Amm2", "property": "orbital make-up of the electronic states", "method": {"name": "r²SCAN, with Löwdin's projections of the states", "program": "our DFT code", "known_error": "In our tests on 61 crystals, our DFT code and VASP agreed within 0.05 eV on a centre and 1 point on a share nine times in ten, but another choice of orbitals often changes a share by 10 to 60% of itself, and typically moves a centre by 0.1 eV, or by 0.3 for an early metal's d and 0.7 for a metal's p."}, "notes": ["Our DFT code projects the states on free atoms' orbitals, made orthogonal by Löwdin's method, and our own script averages over energy, so counts and shares are approximate.", "A shell's centre is the mean energy of the middle 80% of its filled states, over all its element's atoms, and its marks are the means around their 10% and 90% points. Its count includes its share of the bonds, so a formally empty shell has one too.", "Energies are from the Fermi level, and states are counted down to −12 eV, or −17 for Sc 3d, Ga 4s and Ga 4p. A shell may have gaps between its marks, so its centre is a mean and needn't be a level. Weight in a distant band can pull a mark far out, and the centre too.", "Densities of states are of both spins, and are converged to about 5%, except beside narrow peaks and in dips. Those at the Fermi level are averaged over about 0.1 eV, so beside a steep edge they take in its tail.", "The rest of the states lies in shells that aren't named, such as most elements' outer s, or in no orbital, as between the atoms. Most metals' empty p shells aren't projected on, so their neighbours' counts and shares take in part of that weight.", "The d shell of Sc is wide enough to take in part of the neighbours' states, so its weight in the filled states and at the Fermi level can be too high.", "The remaining notes are on the crystal's structure and ground state.", "r²SCAN puts the magnetic metals Cr, Fe and Co too low in energy beside many of their compounds, so one that has been made can seem unstable, most of all where that element is among its competing phases.", "r²SCAN can give a metal moments that are too large, or that the real one lacks, and can choose the wrong order."], "caution": "The crystal's structure or ground state is in some doubt; see the notes after the results.", "values": {"filled_shells": {"Sc 3d": {"electrons_per_atom": 1.9, "centre_eV": -1.81, "lower_mark_eV": -5.8, "upper_mark_eV": -0.3}, "Fe 3d": {"electrons_per_atom": 6.8, "centre_eV": -2.24, "lower_mark_eV": -3.8, "upper_mark_eV": -0.5}, "Ga 4s": {"electrons_per_atom": 1.1, "centre_eV": -6.94, "lower_mark_eV": -9.8, "upper_mark_eV": -3.1}, "Ga 4p": {"electrons_per_atom": 2.4, "centre_eV": -3.14, "lower_mark_eV": -7.6, "upper_mark_eV": -0.9}}, "states_at_the_fermi_level_per_eV_per_atom": 0.42, "mean_states_per_eV_per_atom_in_ranges_from_the_fermi_level": {"−1.5 to 0 eV": 0.6, "−0.3 to 0 eV": 0.47, "0 to 0.3 eV": 0.4, "0 to 1.5 eV": 0.59}, "shares_at_the_fermi_level_percent": {"Sc 3d": 45, "Fe 3d": 29, "Ga 4p": 20, "Ga 4s": 2, "the rest": 4}, "states_at_the_fermi_level_per_eV_per_atom_of_its_element": {"Sc 3d": 0.56, "Fe 3d": 1.09, "Ga 4s": 0.016, "Ga 4p": 0.15}}, "structure": {"cell": {"a": 4.055, "b": 11.824, "c": 6.465}, "sites": [["Sc", "2a", 0, 0, 0], ["Sc", "4d", 0, 0.211, 0.3466], ["Fe", "2b", 0.5, 0, 0.3209], ["Ga", "2a", 0, 0, 0.542], ["Ga", "4e", 0.5, 0.1311, 0.6618], ["Ga", "4e", 0.5, 0.1574, 0.0605]], "relaxed_in": "r²SCAN", "starting_structure": "a guess, made by putting other elements into another crystal's structure, and relaxing or resizing it with learned potentials"}, "ground_state": {"method": "r²SCAN", "program": "our DFT code", "energy_above_hull_meV_per_atom": 35, "magnetic_order": "ferromagnetic", "kind_of_order_is_decided_in_this_method": false}, "notes_on_the_results": {"notes": ["Within 1.5 eV of the Fermi level the density of states, per eV and atom and averaged over about 0.1 eV, is highest (0.89) at +1.25 eV. Within 1.5 eV of the Fermi level it is lowest (0.36) at +0.40 eV.", "The remaining notes are on the crystal's structure and ground state.", "The magnetic order is undecided, since the lowest states are too close to rank with confidence."]}, "run_times": {"this_property": ["Our DFT code, r²SCAN single point with density of states (9 atoms, 324 k-points, 2,304-point k-mesh for the density of states, spin-polarised): 96 s on 16 vCPUs (AMD EPYC)."]}}